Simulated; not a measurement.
{"formula": "La3Ga4Si6", "space_group": "P-3m1", "property": "electric field gradients and quadrupole couplings", "method": {"name": "r²SCAN", "program": "dft", "known_error": "In our tests on 74 crystals, 83 quadrupole couplings of various elements lay typically 10% from the measured ones, and within 25% four times in five, though small ones can be far off."}, "notes": ["The gradients are for atoms at rest. Vzz is the tensor's principal value of largest size. A coupling is the size of eQVzz/h, for the isotope's tabulated quadrupole moment Q (Stone, IAEA, INDC(NDS)-0833, 2021). A site's number counts its element's sites in the structure's order."], "caution": "Some of these results are doubtful; see the notes after them.", "structure": {"cell": {"a": 4.235, "c": 18.189}, "sites": [["La", "1a", 0, 0, 0], ["La", "2c", 0, 0, 0.3839], ["Ga", "2d", "1/3", "2/3", 0.1347], ["Ga", "2d", "1/3", "2/3", 0.7537], ["Si", "2d", "1/3", "2/3", 0.2733], ["Si", "2d", "1/3", "2/3", 0.5041], ["Si", "2d", "1/3", "2/3", 0.8934]], "relaxed_in": "r²SCAN", "starting_structure": "a guess, made by putting other elements into another crystal's structure, and relaxing or resizing it with learned potentials"}, "values": {"sites": {"La1": {"Vzz_1e21_V_per_m2": 0.27, "asymmetry": 0.0, "isotope": "139La", "quadrupole_coupling_size_MHz": 1.35, "highest_NQR_line_MHz": 0.29}, "La2": {"Vzz_1e21_V_per_m2": -0.21, "asymmetry": 0.0, "isotope": "139La", "quadrupole_coupling_size_MHz": 1.05, "highest_NQR_line_MHz": 0.225}, "Ga1": {"Vzz_1e21_V_per_m2": -0.47, "asymmetry": 0.0, "Vzz_axis": "along c (towards a neighbouring Si)", "isotope": "69Ga", "quadrupole_coupling_size_MHz": 1.95, "highest_NQR_line_MHz": 0.977}, "Ga2": {"Vzz_1e21_V_per_m2": 0.59, "asymmetry": 0.0, "Vzz_axis": "along c (towards a neighbouring Si)", "isotope": "69Ga", "quadrupole_coupling_size_MHz": 2.43, "highest_NQR_line_MHz": 1.21}, "Si1": {"Vzz_1e21_V_per_m2": -1.34, "asymmetry": 0.0}, "Si2": {"Vzz_1e21_V_per_m2": -3.59, "asymmetry": 0.0}, "Si3": {"Vzz_1e21_V_per_m2": -1.6, "asymmetry": 0.0}}}, "ground_state": {"method": "r²SCAN", "program": "dft", "energy_above_hull_meV_per_atom": 103, "magnetic_order": "none"}, "notes_on_the_results": {"notes": ["At Ga1, a coarser mesh of k-points changes the gradient by 21%.", "At Ga2, a coarser mesh of k-points changes the gradient by 14%.", "By Löwdin's projections, Ga1's p orbital along the axis of Vzz holds 0.67 electrons, and the two across it 0.66 each on average; Ga2's p orbital along the axis of Vzz holds 0.66 electrons, and the two across it 0.66 each on average. These counts move charge from anions to cations, so they compare only between sites with like neighbours, and to about 0.03 electron. In our tests an imbalance of under 0.2 electron followed the gradient poorly.", "At La1, La2, Si1, Si2 and Si3, a coarser mesh of k-points may change the gradient by up to a quarter, or by 0.04 × 10²¹ V/m² where it is small."]}, "run_times": {"this_property": ["r²SCAN single point with electric field gradients, 2 runs (13 atoms): 9 s (441 k-points) and 12 s (900 k-points) on 16 vCPUs (AMD EPYC).", "r²SCAN single point (13 atoms, 441 k-points): 12 s on 16 vCPUs (AMD EPYC).", "Together these used 8.8 vCPU-minutes."]}}